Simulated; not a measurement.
{"formula": "BiMg2VO6", "space_group": "Pnma", "property": "the electronic and static permittivities, Born charges and optical vibrations at Γ", "method": {"name": "the dielectric response, starting from the crystal as relaxed in r²SCAN+rVV10", "program": "our DFT code", "run_in": "r²SCAN+rVV10", "as_run": ["Our DFT code calculated the response to a field by perturbation theory in r²SCAN, and the vibrations at Γ from displacements in r²SCAN+rVV10, for the relaxed crystal."], "by_quantity": ["birefringence: r²SCAN, of the electrons alone, at long wavelengths; in size", "electronic permittivity: r²SCAN", "refractive index: r²SCAN, of the electrons alone, at long wavelengths"], "in_general": "Perturbation theory gives the electronic permittivity and, except in most magnets, the Born charges. Where it can't take the ground state's functional, another stands in. Harmonic vibrations give the ions' part. Against measurements, r²SCAN's electronic permittivity was typically 5% off (HSE06's 2%), at worst 31% high or 66% low, and the top frequency 3%. Across 120 crystals, r²SCAN's static permittivity was typically 4% off below 20, and 21% above. Our DFT code gives the electrons' response and force constants. A repeat uses VASP. Our own scripts take slopes where runs give only forces or Berry phases, impose symmetry and sum rules, find the modes, and apply Gonze and Lee's formulas."}, "notes": ["Our DFT code calculated the response to a field by perturbation theory in r²SCAN, and the vibrations at Γ from displacements in r²SCAN+rVV10, for the relaxed crystal."], "structure": {"cell": {"a": 12.147, "b": 5.437, "c": 7.887}, "sites": [["Bi", "4c", 0.0938, 0.25, 0.0127], ["Mg", "4c", 0.4065, 0.25, 0.1871], ["Mg", "4c", 0.4168, 0.25, 0.8013], ["V", "4c", 0.1982, 0.25, 0.4789], ["O", "4c", 0.257, 0.25, 0.2854], ["O", "4c", 0.2949, 0.25, 0.6322], ["O", "8d", 0.0073, 0.5031, 0.8299], ["O", "8d", 0.1165, 0.5088, 0.4931]], "relaxed_in": "r²SCAN+rVV10", "starting_structure": "a calculated one from the Materials Project"}, "values": {"electronic_permittivity": "3.81 (in r²SCAN)", "static_permittivity": 12.2, "refractive_index": "1.952 (in r²SCAN)", "birefringence": "0.142 (in r²SCAN)", "lowest_optical_vibration_at_Γ_in_cm⁻¹": 36, "highest_vibration_at_Γ_without_the_longitudinal_shift_in_cm⁻¹": 978, "highest_vibration_at_Γ_with_the_longitudinal_shift_in_cm⁻¹": 978}, "notes_on_the_results": {"notes": ["Electronic permittivity ε∞, with the ions held: 3.65 along a, 4.17 along b and 3.61 along c, with a mean of 3.81. Well below the gap and above the vibrations, the mean gives a refractive index of 1.952, and the birefringence is 0.142.", "Born charges in e, as means over directions, with their range over an element's sites: Bi +3.49, Mg +2.35 to +2.36, V +3.49, O −2.09 to −1.74.", "Static permittivity, with the ions free and the cell held: 8.48 along a, 18.2 along b and 10.0 along c, with a mean of 12.2. Of the 8.42 that the ions add to the mean, 2.27 comes from the vibration at 65 cm⁻¹ (kinetic energy 57% O, 27% Bi and 14% V), 1.19 from that at 300 cm⁻¹ (82% O and 18% Mg) and 0.77 from that at 92 cm⁻¹ (58% O, 21% Bi and 20% V). The lowest vibration that adds 0.1 or more is at 62 cm⁻¹ (79% Bi and 12% O), and adds 0.11. The polar vibrations' mean frequency, weighted by what each adds and taken over inverse squares, is 103 cm⁻¹.", "Optical vibrations at Γ, without the longitudinal shift, run from 36 to 978 cm⁻¹, and number 117. The lowest one's kinetic energy is 54% Bi and 34% O, and the highest one's 78% O and 21% V. With the field that a long polar wave brings, the polar vibrations reach 972 cm⁻¹ at most, so the highest frequency is still the 978 of one that isn't polar."]}, "run_times": {"this_calculation": ["Our DFT code, r²SCAN+rVV10 finite-difference Γ-point phonons with their ground state (40 atoms, 24 k-points): 4.7 min on 16 vCPUs (AMD EPYC).", "Our DFT code, r²SCAN DFPT permittivity and Born charges with their ground state (40 atoms, 24 k-points, further k-points of its own for the field's response): 32 s on 16 vCPUs (AMD EPYC).", "Together these used 84 vCPU-minutes."]}}